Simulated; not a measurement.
{"formula": "Ag2MgTiSe4", "space_group": "I-4", "property": "spin–orbit splittings at the band edges", "method": {"name": "r²SCAN with spin–orbit coupling", "program": "dft", "known_error": "In our tests on 11 semiconductors with no atom heavier than tellurium, r²SCAN's split-off energies were typically 5% under the measured ones (in Carrier and Wei, arXiv:cond-mat/0403409), while its gaps are usually too narrow, and its spin splittings have had only one test against measurement (Sakano et al., arXiv:1205.3005)."}, "notes": ["The bands, and so the gap, were made self-consistent with spin–orbit coupling, with no atom moved.", "Coordinates of k are in the reciprocal axes of the conventional cell.", "The remaining notes are on the crystal's structure and ground state.", "r²SCAN+rVV10 puts Cu's and Ag's filled d levels too high, so such a compound's gap is typically 0.6 to 1.1 eV too narrow, and can close."], "values": {"r²SCAN_gap_without_the_coupling_eV": 1.34, "r²SCAN_gap_with_the_coupling_eV": 1.32, "valence_top_at": "near k = (0.47, 0.03, 0)", "conduction_bottom_at": "zone-boundary point k = (0, 0, 1)", "valence_spin_splitting_meV": 29, "conduction_spin_splitting_meV": 0, "conduction_spin_splitting_coefficient_α_eV_Å": "under 0.05"}, "structure": {"cell": {"a": 5.984, "c": 11.459}, "sites": [["Ag", "2a", 0, 0, 0], ["Ag", "2c", 0, 0.5, 0.25], ["Mg", "2b", 0, 0, 0.5], ["Ti", "2d", 0, 0.5, 0.75], ["Se", "8g", 0.2267, 0.2622, 0.6303]], "relaxed_in": "r²SCAN+rVV10", "starting_structure": "a calculated one from the Alexandria database"}, "ground_state": {"method": "r²SCAN+rVV10", "program": "dft", "energy_above_hull_meV_per_atom": 90, "magnetic_order": "none"}, "notes_on_the_results": {"notes": ["Without the coupling, neither edge is a threefold level that lies clear of the other bands, so no split-off energy is given.", "Spins at the valence edge: the band's two branches lie 29 meV apart. The edge is a valley away from the k-points at which time reversal makes them meet, so it has no linear coefficient. Of such points the band comes nearest to the edge at the zone-boundary point k = (0.5, 0.5, 0), 143 meV lower, near which its branches part by 2αk, with α of 0.10 eV Å roughly along [0 1 0] and next to nothing across it.", "Spins at the conduction edge: the band's two branches lie within 1 meV of each other. Near the zone-boundary point k = (0, 0, 1) they have no splitting that is linear in k, or one with a coefficient under 0.05 eV Å. The fit gives about 0.015, which is too small to be resolved here."]}, "run_times": {"this_property": ["r²SCAN single point, 2 runs (8 atoms): 6 s (4×4×4 k-mesh) and 16 s (200 k-points) on 4 vCPUs (AMD EPYC).", "r²SCAN single point with band energies, 3 runs (8 atoms, 4×4×4 k-mesh): from 8 s (bands at 42 k-points) to 14 s (bands at 30 k-points) on 4 vCPUs (AMD EPYC), summing to 34 s.", "r²SCAN+SOC single point with band energies (8 atoms, 4×4×4 k-mesh, with a search for the band edges over many further k-points): 22 s on 16 vCPUs (AMD EPYC).", "Together these used 9.6 vCPU-minutes."]}}